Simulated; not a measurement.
{"formula": "Fe2IrPd2Pt2", "space_group": "C2/m", "property": "orbital make-up of the electronic states", "method": {"name": "r²SCAN, with Löwdin's projections of the states", "program": "our DFT code", "known_error": "In our tests on 61 crystals, our DFT code and VASP agreed within 0.05 eV on a centre and 1 point on a share nine times in ten, but another choice of orbitals often changes a share by 10 to 60% of itself, and typically moves a centre by 0.1 eV, or by 0.3 for an early metal's d and 0.7 for a metal's p."}, "notes": ["Our DFT code projects the states on free atoms' orbitals, made orthogonal by Löwdin's method, and our own script averages over energy, so counts and shares are approximate.", "A shell's centre is the mean energy of the middle 80% of its filled states, over all its element's atoms, and its marks are the means around their 10% and 90% points. Its count includes its share of the bonds, so a formally empty shell has one too.", "Energies are from the Fermi level, and states are counted down to −12 eV. A shell may have gaps between its marks, so its centre is a mean and needn't be a level. Weight in a distant band can pull a mark far out, and the centre too.", "Densities of states are of both spins, and are converged to about 5%, except beside narrow peaks and in dips. Those at the Fermi level are averaged over about 0.1 eV, so beside a steep edge they take in its tail.", "The rest of the states lies in shells that aren't named, such as most elements' outer s, or in no orbital, as between the atoms. Most metals' empty p shells aren't projected on, so their neighbours' counts and shares take in part of that weight.", "These states are calculated without spin–orbit coupling, which would split Ir 5d and Pt 5d.", "The remaining notes are on the crystal's structure and ground state.", "r²SCAN puts the magnetic metals Cr, Fe and Co too low in energy beside many of their compounds, so one that has been made can seem unstable, most of all where that element is among its competing phases.", "The magnetic orders were compared without spin–orbit coupling, which is strong on Ir, and can change which is lowest.", "r²SCAN can give a metal moments that are too large, or that the real one lacks, and can choose the wrong order."], "caution": "The crystal's structure or ground state is in some doubt; see the notes after the results.", "values": {"filled_shells": {"Fe 3d": {"electrons_per_atom": 6.4, "centre_eV": -3.66, "lower_mark_eV": -5.6, "upper_mark_eV": -1.0}, "Ir 5d": {"electrons_per_atom": 8.1, "centre_eV": -2.84, "lower_mark_eV": -5.6, "upper_mark_eV": -0.6}, "Pd 4d": {"electrons_per_atom": 9.3, "centre_eV": -3.33, "lower_mark_eV": -5.7, "upper_mark_eV": -1.1}, "Pt 5d": {"electrons_per_atom": 9.0, "centre_eV": -3.5, "lower_mark_eV": -5.9, "upper_mark_eV": -0.9}}, "states_at_the_fermi_level_per_eV_per_atom": 0.65, "mean_states_per_eV_per_atom_in_ranges_from_the_fermi_level": {"−1.5 to 0 eV": 1.07, "−0.3 to 0 eV": 0.81, "0 to 0.3 eV": 0.67, "0 to 1.5 eV": 0.82}, "shares_at_the_fermi_level_percent": {"Fe 3d": 27, "Pt 5d": 26, "Pd 4d": 18, "Ir 5d": 16, "the rest": 13}, "states_at_the_fermi_level_per_eV_per_atom_of_its_element": {"Fe 3d": 0.63, "Ir 5d": 0.75, "Pd 4d": 0.41, "Pt 5d": 0.59}}, "structure": {"cell": {"a": 8.523, "b": 3.85, "c": 6.212, "beta": 99.39}, "sites": [["Fe", "4i", 0.2925, 0, 0.8491], ["Ir", "2a", 0, 0, 0], ["Pd", "4i", 0.4203, 0, 0.2678], ["Pt", "4i", 0.1413, 0, 0.4226]], "relaxed_in": "r²SCAN", "starting_structure": "a calculated one from the Alexandria database"}, "ground_state": {"method": "r²SCAN", "program": "our DFT code", "energy_above_hull_meV_per_atom": 93, "magnetic_order": "ferromagnetic", "kind_of_order_is_decided_in_this_method": false}, "notes_on_the_results": {"notes": ["Within 1.5 eV of the Fermi level the density of states, per eV and atom and averaged over about 0.1 eV, is highest (1.46) at the lower end of that range. Within 1.5 eV of the Fermi level it is lowest (0.56) at +0.65 eV.", "The remaining notes are on the crystal's structure and ground state.", "The magnetic order is undecided, since the lowest states are too close to rank with confidence."]}, "run_times": {"this_property": ["Our DFT code, r²SCAN single point with density of states (7 atoms, 600 k-points, 3,971-point k-mesh for the density of states, spin-polarised): 68 s on 16 vCPUs (AMD EPYC)."]}}